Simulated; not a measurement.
{"formula": "Y6BiO12", "space_group": "R-3", "property": "infrared spectrum", "method": {"name": "r²SCAN, from the harmonic vibrations at Γ and the Born charges, with those charges from Berry phases, and with the electronic permittivity in PBEsol", "program": "dft", "known_error": "In our tests of r²SCAN on 200 measured infrared and Raman lines of 41 crystals, half of the frequencies were within 1.6% and nine in ten within 7%, soft ones worst, but no intensity was compared with a measurement; none of those tests was on a magnet."}, "notes": ["By symmetry, the optical modes are 9Ag + 9Eg, seen in Raman spectra alone; and 9Au + 9Eu, seen in infrared spectra alone.", "Only a few kinds of bond are examined in naming a mode's motion, so it may also stretch others.", "The magnetic order has less symmetry than the atoms, and the modes are averaged over its domains, so any splitting that it causes is left out.", "The lines are at their harmonic, transverse frequencies. Stability away from Γ wasn't calculated. Intensities are areas, averaged over directions and for a mole of the formula as it's written. A relative one has the largest as 100, and is null where symmetry forbids the line. Brackets give the direction of the field that is absorbed. Only the main shares of the kinetic energy are given.", "The values leave out spin–orbit coupling.", "The remaining notes are on the crystal's structure and ground state.", "Where the moments lie on non-metals, the gap in r²SCAN can be far narrower than a hybrid functional's.", "r²SCAN can choose the wrong magnetic order, or give one to a crystal that really has none."], "caution": "The crystal's structure or ground state is in some doubt; see the notes after the results.", "values": {"infrared_active_lines": 18, "strongest_line_cm-1": null}, "structure": {"cell": {"a": 9.915, "c": 9.333}, "sites": [["Y", "18f", 0.0485, 0.258, 0.6488], ["Bi", "3a", 0, 0, 0], ["O", "18f", 0.0388, 0.2239, 0.3986], ["O", "18f", 0.0425, 0.2023, 0.889]], "relaxed_in": "r²SCAN", "starting_structure": "a calculated one from the Alexandria database"}, "ground_state": {"method": "r²SCAN", "program": "dft", "energy_above_hull_meV_per_atom": 15, "magnetic_order": "antiferromagnetic"}, "notes_on_the_results": {"notes": ["HSE06 gave no electronic permittivity. The response to a field didn't converge with the k-points of our usual mesh, and no finer one was run. So PBEsol stood in for HSE06. In our tests PBEsol+U's value was 8 to 34% above HSE06's in seven magnets, and 81% in one with a narrow gap, so it doesn't compare well with another crystal's in HSE06. In PBEsol the least direct gap is only 0.23 eV, under our limit of 0.3 eV, below which the response to a field may not be converged. So the spectrum's numbers are only as calculated, and none but the number of lines counts as a value.", "The Born charges, as means over directions and each element's atoms, are 3.76 for Y, 4.69 for Bi and −2.27 for O. A line's dipole needn't follow from the mean Born charges, since their principal values run from 2.93 to 4.69 for Y and from −2.91 to −1.78 for O.", "The remaining notes are on the crystal's structure and ground state.", "In its magnetic order, a distortion strains the crystal by up to 2.1% and shifts atoms by up to 0.08 Å, which is averaged out in the structure that is given.", "The ground state's band edges weren't searched for again with spin–orbit coupling, so its gap with that may be too wide."]}, "run_times": {"this_property": ["r²SCAN finite-difference Γ-point phonons with their ground state (38 atoms, 96 k-points, spin-polarised): 2.9 h on 16 vCPUs (AMD EPYC).", "r²SCAN single point with Berry-phase polarisation, 58 runs (38 atoms, 108 k-points, spin-polarised): 5.9 to 13 min each on 16 vCPUs (AMD EPYC), summing to 9.0 h.", "HSE06 single point (38 atoms, 18 k-points, spin-polarised): 22 min on 16 vCPUs (Intel Xeon).", "HSE06 DFPT permittivity and Born charges with their ground state (38 atoms, 18 k-points, spin-polarised): 76 min on 32 vCPUs (AMD EPYC).", "PBEsol single point, 2 runs (38 atoms, spin-polarised): 8 s (24 k-points) and 40 s (96 k-points) on 16 vCPUs (AMD EPYC).", "PBEsol single point with band energies, 2 runs (38 atoms, 96 k-points, spin-polarised): 55 s (bands at 46 k-points) and 1.7 min (bands at 142 k-points) on 16 vCPUs (AMD EPYC).", "PBEsol DFPT permittivity and Born charges with their ground state (38 atoms, 96 k-points, 384-point k-mesh for the field's response in a reduced basis, spin-polarised): 26 min on 32 vCPUs (Intel Xeon).", "Together these used 252 vCPU-hours."]}}